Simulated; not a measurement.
{"film": "porous organosilicate glass (SiCOH) with two methyl groups to three Si", "guest": "Cu", "method": "Plane-wave PAW DFT in our DFT code, at Γ, in fixed periodic cells with one added atom of the guest. Many starts were proposed by a learned potential, and r²SCAN found every structure here, with a cutoff of 330 eV, coarse grids and a held total spin. Energies are single points at those structures, with a free spin and the program's search for lower electronic states, in r²SCAN, r²SCAN+rVV10 and PBEsol at 570 eV, and in HSE06 and DD-PBE0 at 510 eV. (The cutoffs are smooth, and the program's warnings quote their upper ends, 10% higher.) Another method may prefer another site, spin or path than r²SCAN's. DD-PBE0 is PBE0 with 1/ε∞ of exact exchange, here 0.54. A full shell with a wide gap was tested for a magnetic state only in r²SCAN. There is no spin–orbit coupling, and no thermal or zero-point term. A cell's highest filled and lowest empty Kohn–Sham levels are given where they lie at the guest, shifted for its images, which can put them outside the gap.", "cells": "The film is modelled by 5 periodic cells, with no surface, which were chosen from 12 for a low energy and a wide gap. Each was built from chosen groups, with no dangling bond, by Wooten, Winer and Weaire's bond switching on our own rough springs, at a chosen 1.12 g/cm³ and around a pore about 1 nm wide, so its chemistry is assumed, and a deposited film has more defects. The learned potential PET-MAD-S 1.6 then relaxed each, with or without a brief anneal, and kept whichever of 50 or more local disturbances lowered it, and r²SCAN+rVV10 relaxed it to zero stress. This record uses 3 of them.", "check_against_measurements": "We found no measured energy of solution or charge level to check these against. Ten ions' bonds in silica, two silicate glasses and As₂Se₃ were a mean of 3.7% from those in X-ray absorption, and mostly too long, which missed our mark of 3%. The measured ions have compensating charges nearby, which these lack, and six are in a glass of another composition.", "known_errors": "Cells scatter by a median 0.14 eV, and in 10 trials another seed's first search moved the stablest energy by a mean of 0.15 eV (each about 6% of a typical one), and at worst by 0.65 eV. In cells four times as large, 9 energies at charge +1 moved by a mean of 0.02 eV (about 1%), 16 at +2 by 0.10 eV (2%), and 10 at higher charges by 0.25 eV (5%), and at worst by 0.53 eV. About a tenth of charged sites have a potential that is centred away from the guest, and can be further off. VASP's r²SCAN, at the same structures, differed from 21 energies of solution by a mean of 0.04 eV (1.5%). A search twice as hard found a site over 0.1 eV lower for 16 of 81 charges, and ended that much higher for 3. Real films have rarer and deeper sites, and other defects, than a few small cells do, and their density may differ.", "film_alone": {"atoms_in_a_cell": {"Si": 27, "C": 18, "O": 45, "H": 54}, "density_g_per_cm3": 1.29, "r²SCAN_permittivity_at_Γ_as_a_median_of_three_cells": {"static": 2.59, "optical": 1.85}, "gap_at_Γ_eV": {"r²SCAN": 6.39, "r²SCAN+rVV10": 6.26, "PBEsol": 5.65, "HSE06": 7.02, "DD-PBE0": 10.24}}, "definitions": "An energy of solution is that of moving one atom from its own crystal (fcc Cu, relaxed in each semilocal method on a dense mesh), or from the vacuum, to the lowest site found in a cell. Any electrons go to or from the middle of that method's gap. A real contact sets another Fermi level, and each eV higher adds the charge × 1 eV, so a negative energy needn't mean that the metal dissolves. A charge is the whole cell's, and needn't be the guest's oxidation state. Its images are corrected by Kumagai and Oba's scheme. Charges from −1 to +2 were tried. A learned potential relaxed over 100 starts in a cell, in its voids and its bonds, and at each charge r²SCAN relaxed the lowest few and some others. The guest replaces no atom, so a slow reaction with the film could end lower. A charge has values only if r²SCAN leaves no loose electron, hole or spin in the film in at least half of the cells, though the film's own bonds may take up or give a pair of electrons. A level under 0 or over the gap lies in a band. Two of the film's atoms count as bonded up to 0.33 Å over their covalent radii's sum, unless both are Si, Ge, B or P and they share two or more N, O or C neighbours. A bond is listed as broken or made only if their distance also changes by over 0.5 Å, and a metal's contacts with metals, Si or Ge aren't listed.", "stablest_charge_at_mid-gap": {"r²SCAN": "+1", "r²SCAN+rVV10": "+1", "PBEsol": "+1", "HSE06": "+1", "DD-PBE0": "+1"}, "its_mean_energy_of_solution_eV": {"from_its_crystal": {"r²SCAN": 2.32, "r²SCAN+rVV10": 2.28, "PBEsol": 2.34}, "from_the_free_atom": {"r²SCAN": -1.58, "r²SCAN+rVV10": -1.85, "PBEsol": -1.74, "HSE06": -1.5, "DD-PBE0": -1.98}}, "references'_moments_μB": {"the_free_atom": 1.0}, "mean_charge_levels_over_the_valence_edge_eV": {"r²SCAN": {"+2/+1": -0.27, "+1/−1": 4.1}, "r²SCAN+rVV10": {"+2/+1": -0.24, "+1/−1": 4.11}, "PBEsol": {"+2/+1": -0.59, "+1/−1": 3.71}, "HSE06": {"+2/+1": 0.4, "+1/−1": 4.89}, "DD-PBE0": {"+2/+1": 2.9, "+1/0": 7.22, "0/−1": 7.26}}, "methods_agree_on": {"the_stablest_charge": true, "the_sign_from_its_crystal": true, "the_sign_from_the_free_atom": true}, "by_charge": {"−1": {"mean_from_its_crystal_eV": {"r²SCAN": 4.12, "r²SCAN+rVV10": 4.24, "PBEsol": 4.11}, "mean_from_the_free_atom_eV": {"r²SCAN": 0.22, "r²SCAN+rVV10": 0.11, "PBEsol": 0.03, "HSE06": 1.27, "DD-PBE0": 2.26}, "r²SCAN_lowest_sites": {"cell 1": {"from_its_crystal_eV": 4.14, "charge_correction_in_that_eV": 0.57, "film's_bonds_changed": {"broken": {"C–H": 1}}, "neighbours_Å": "H 1.51, C 1.95", "guest's_Bader_charge_e": 0.2, "cell's_moment_μB": 0, "highest_filled_level": {"over_the_film's_valence_edge_eV": 4.87, "share_on_the_guest": 0.8}, "atoms_within_3.6_Å_of_the_guest_xyz": "H 0.79 -0.64 1.12; C -1.02 0.77 -1.48; H -0.87 0.14 -2.36; H -0.69 1.78 -1.72; H 0.52 2.57 0.21; H -0.72 -2.44 -1.03; Si -2.71 0.75 -0.89; H 0.42 0.47 3.20; O -3.27 -0.75 -0.51; O -2.91 1.71 0.44; H 3.30 0.91 0.63; H -1.86 -0.62 2.94; C -1.56 -2.76 -1.66"}, "cell 2": {"from_its_crystal_eV": 4.09, "charge_correction_in_that_eV": 0.57, "film's_bonds_changed": {"broken": {"C–H": 1}}, "neighbours_Å": "H 1.52, C 1.94", "guest's_Bader_charge_e": 0.2, "cell's_moment_μB": 0, "highest_filled_level": {"over_the_film's_valence_edge_eV": 4.77, "share_on_the_guest": 0.78}, "atoms_within_3.6_Å_of_the_guest_xyz": "H -0.39 1.08 -0.99; C 0.52 -1.32 1.32; H 0.65 -0.82 2.28; H -1.94 -1.10 -1.20; H 1.49 -1.78 1.07; H 1.58 1.79 1.13; H 1.76 -2.03 -1.17; H -2.78 0.84 0.52; Si -0.75 -2.58 1.55; H -1.05 2.51 1.65; O -2.24 -1.93 1.84; C -2.60 -1.95 -1.38"}, "cell 3": {"from_its_crystal_eV": 4.11, "charge_correction_in_that_eV": 0.55, "film's_bonds_changed": {"broken": {"Si–C": 1}}, "neighbours_Å": "C 1.93, Si 2.22", "guest's_Bader_charge_e": 0.09, "cell's_moment_μB": 0, "highest_filled_level": {"over_the_film's_valence_edge_eV": 4.6, "share_on_the_guest": 0.66}, "atoms_within_3.6_Å_of_the_guest_xyz": "C -1.40 -0.36 -1.28; Si 1.64 0.60 1.37; H -2.21 0.38 -1.19; H -1.03 -0.29 -2.31; H -1.87 -1.34 -1.18; H 1.02 -2.54 0.41; H -1.20 2.58 0.62; O 2.58 1.86 0.74; O 1.25 1.18 2.91; O 2.84 -0.50 1.81; H 2.39 -0.72 -2.51"}}}, "0": {"mean_from_its_crystal_eV": {"r²SCAN": 3.48, "r²SCAN+rVV10": 3.53, "PBEsol": 3.67}, "mean_from_the_free_atom_eV": {"r²SCAN": -0.42, "r²SCAN+rVV10": -0.61, "PBEsol": -0.41, "HSE06": 0.0, "DD-PBE0": 0.12}, "r²SCAN_lowest_sites": {"cell 1": {"from_its_crystal_eV": 3.47, "film's_bonds_changed": "none", "neighbours_Å": "O 2.07", "guest's_Bader_charge_e": 0.03, "cell's_moment_μB": 1.0, "guest's_Hirshfeld_moment_μB": 0.73, "highest_filled_level": {"over_the_film's_valence_edge_eV": 3.61, "share_on_the_guest": 0.69}, "lowest_empty_level": {"over_the_film's_valence_edge_eV": 5.15, "share_on_the_guest": 0.61}, "atoms_within_3.6_Å_of_the_guest_xyz": "O 1.11 0.90 -1.49; Si 0.35 0.67 -2.95; H 2.56 1.02 1.33; H -0.30 -1.67 -2.59; H 3.10 -0.43 0.46; Si 2.64 1.42 -1.09; C 3.17 0.66 0.50; H -2.94 -1.45 0.24; H -2.09 -0.52 2.50; O -1.14 1.32 -2.81; C 0.29 -1.13 -3.32"}, "cell 2": {"from_its_crystal_eV": 3.46, "film's_bonds_changed": "none", "neighbours_Å": "O 2.10", "guest's_Bader_charge_e": 0.05, "cell's_moment_μB": 1.0, "guest's_Hirshfeld_moment_μB": 0.71, "highest_filled_level": {"over_the_film's_valence_edge_eV": 3.64, "share_on_the_guest": 0.67}, "lowest_empty_level": {"over_the_film's_valence_edge_eV": 5.14, "share_on_the_guest": 0.59}, "atoms_within_3.6_Å_of_the_guest_xyz": "O 1.49 0.64 1.34; H 2.03 -0.46 -1.46; H 1.15 2.55 -1.11; H -0.02 3.09 0.10; H 0.22 -2.15 -2.23; Si 2.06 -0.63 2.25; Si 1.99 2.21 1.18; O 0.76 -1.42 2.79; C 1.04 3.06 -0.15; O -1.66 -2.01 1.96; C 3.10 -0.70 -1.42; O 2.95 -1.58 1.30"}, "cell 3": {"from_its_crystal_eV": 3.5, "film's_bonds_changed": "none", "neighbours_Å": "O 2.10", "guest's_Bader_charge_e": 0.06, "cell's_moment_μB": 1.0, "guest's_Hirshfeld_moment_μB": 0.7, "highest_filled_level": {"over_the_film's_valence_edge_eV": 3.74, "share_on_the_guest": 0.66}, "lowest_empty_level": {"over_the_film's_valence_edge_eV": 5.23, "share_on_the_guest": 0.58}, "atoms_within_3.6_Å_of_the_guest_xyz": "O -0.62 1.92 -0.57; H 0.74 0.97 2.48; O 1.92 2.15 -0.95; Si -2.24 2.05 -0.35; H 2.40 -1.79 -0.63; H 0.51 -3.05 -0.02; Si 0.59 3.05 -0.72; O -2.59 1.75 1.20; O -2.95 0.99 -1.32"}}}, "+1": {"mean_from_its_crystal_eV": {"r²SCAN": 2.32, "r²SCAN+rVV10": 2.28, "PBEsol": 2.34}, "mean_from_the_free_atom_eV": {"r²SCAN": -1.58, "r²SCAN+rVV10": -1.85, "PBEsol": -1.74, "HSE06": -1.5, "DD-PBE0": -1.98}, "r²SCAN_lowest_sites": {"cell 1": {"from_its_crystal_eV": 2.19, "charge_correction_in_that_eV": 0.5, "film's_bonds_changed": "none", "neighbours_Å": "O 1.88, O 1.89", "guest's_Bader_charge_e": 0.72, "cell's_moment_μB": 0, "highest_filled_level": {"over_the_film's_valence_edge_eV": 0.31, "share_on_the_guest": 0.86}, "atoms_within_3.6_Å_of_the_guest_xyz": "O -0.16 -1.08 1.54; O 0.27 0.98 -1.59; H 2.40 1.17 0.70; O 1.23 -2.50 -0.15; H -2.51 -0.40 -1.39; Si -0.64 0.28 -2.84; Si 0.51 -2.59 1.28; Si 1.58 2.04 -1.47; C 2.79 1.27 -0.31; Si -1.06 -0.54 2.88; H 3.10 0.28 -0.65; O -0.01 -1.18 -3.07; C -2.39 0.20 -2.29; O -0.45 0.92 3.20; O -2.57 -0.35 2.35"}, "cell 2": {"from_its_crystal_eV": 2.32, "charge_correction_in_that_eV": 0.5, "film's_bonds_changed": "none", "neighbours_Å": "O 1.86, O 1.87", "guest's_Bader_charge_e": 0.71, "cell's_moment_μB": 0, "highest_filled_level": {"over_the_film's_valence_edge_eV": 0.41, "share_on_the_guest": 0.84}, "atoms_within_3.6_Å_of_the_guest_xyz": "O 0.90 0.56 -1.53; O -0.89 -0.57 1.54; O -1.14 2.03 1.52; O -0.32 -2.80 0.34; O 1.40 -1.98 -1.47; Si -1.45 -2.14 1.30; Si -1.20 0.76 2.53; Si 2.02 -0.60 -2.02; Si 0.36 2.03 -2.10; O -0.18 2.83 -0.82; O -1.66 -0.72 -2.75; Si -0.27 3.19 0.77; Si 0.29 -3.11 -1.12; O -2.82 -2.03 0.48; O 1.22 3.08 1.41"}, "cell 3": {"from_its_crystal_eV": 2.44, "charge_correction_in_that_eV": 0.48, "film's_bonds_changed": "none", "neighbours_Å": "O 1.87, O 1.87", "guest's_Bader_charge_e": 0.71, "cell's_moment_μB": 0, "highest_filled_level": {"over_the_film's_valence_edge_eV": 0.15, "share_on_the_guest": 0.85}, "atoms_within_3.6_Å_of_the_guest_xyz": "O 1.62 -0.85 -0.36; O -1.66 0.62 0.59; O -1.89 -1.96 0.72; Si -2.75 -0.66 0.33; Si 1.84 -2.08 0.78; Si 2.46 -0.01 -1.57; Si -1.55 1.68 1.88; O 1.31 0.39 -2.63; H 1.10 -0.72 2.68; O 0.52 -3.01 0.68; O -0.45 2.77 1.48; H 2.41 2.14 -0.40; O -1.14 -0.48 -3.02; O -3.05 -0.61 -1.24; O -1.03 0.80 3.12; C 2.01 -1.26 2.41; H -1.93 2.29 -1.78"}}}, "+2": {"mean_from_its_crystal_eV": {"r²SCAN": 5.78, "r²SCAN+rVV10": 5.66, "PBEsol": 5.75}, "mean_from_the_free_atom_eV": {"r²SCAN": 1.88, "r²SCAN+rVV10": 1.52, "PBEsol": 1.68, "HSE06": 1.61, "DD-PBE0": 0.24}, "r²SCAN_lowest_sites": {"cell 1": {"from_its_crystal_eV": 5.65, "charge_correction_in_that_eV": 2.0, "film's_bonds_changed": "none", "neighbours_Å": "O 1.92, O 1.94, O 2.00, O 2.10", "guest's_Bader_charge_e": 1.24, "cell's_moment_μB": 1.0, "guest's_Hirshfeld_moment_μB": 0.68, "lowest_empty_level": {"over_the_film's_valence_edge_eV": -1.49, "share_on_the_guest": 0.67}, "atoms_within_3.6_Å_of_the_guest_xyz": "O 0.78 1.39 -1.07; O -1.24 -1.27 0.78; O 1.43 0.05 1.40; O -0.89 -0.95 -1.64; Si -2.06 -1.66 -0.66; H -1.78 2.19 0.47; Si 2.08 0.74 -1.93; Si 0.43 -1.66 -2.41; O 1.05 -2.51 -1.20; Si 2.89 -0.55 0.76; O 2.95 0.06 -0.73; Si -0.01 2.92 -1.08; C -1.73 2.57 -0.56; H -2.24 1.88 -1.23; O 1.40 -0.43 -2.82; Si 0.96 0.15 3.03; Si -1.15 -1.95 2.33; O -0.24 -0.92 3.15; O -3.36 -0.76 -0.77; O 2.78 -2.15 0.70"}, "cell 2": {"from_its_crystal_eV": 5.66, "charge_correction_in_that_eV": 2.04, "film's_bonds_changed": "none", "neighbours_Å": "O 1.92, O 1.93, O 1.99, O 2.01", "guest's_Bader_charge_e": 1.24, "cell's_moment_μB": 1.0, "guest's_Hirshfeld_moment_μB": 0.67, "lowest_empty_level": {"over_the_film's_valence_edge_eV": -1.21, "share_on_the_guest": 0.66}, "atoms_within_3.6_Å_of_the_guest_xyz": "O 0.91 0.90 -1.43; O -0.76 -0.85 1.56; O -0.68 1.52 1.09; O 1.02 -1.46 -0.94; Si 1.92 -0.37 -1.87; Si -1.02 0.57 2.44; Si -1.49 -2.38 1.31; Si 0.37 2.33 -2.14; Si 0.29 -2.99 -1.07; O -0.40 -3.14 0.38; O -1.55 -0.56 -2.74; Si -0.16 3.11 0.75; O -0.18 3.17 -0.87; O -2.78 -2.07 0.42; O 3.35 -0.08 -1.21"}, "cell 3": {"from_its_crystal_eV": 6.02, "charge_correction_in_that_eV": 2.0, "film's_bonds_changed": "none", "neighbours_Å": "O 1.95, O 1.95, O 2.00, O 2.00", "guest's_Bader_charge_e": 1.23, "cell's_moment_μB": 1.0, "guest's_Hirshfeld_moment_μB": 0.66, "lowest_empty_level": {"over_the_film's_valence_edge_eV": -1.37, "share_on_the_guest": 0.65}, "atoms_within_3.6_Å_of_the_guest_xyz": "O -1.26 -0.89 1.18; O 1.74 -0.22 0.87; O -1.04 0.29 -1.69; O 1.27 0.93 -1.24; Si 0.38 0.46 -2.60; O -1.37 1.57 1.71; Si 2.60 0.72 -0.24; Si -2.41 0.35 1.42; O -3.03 0.56 -0.06; O 0.74 -2.36 1.93; Si -2.58 1.02 -1.55; Si -0.87 -2.30 2.03; Si 2.04 -1.41 2.06; H 0.88 -1.94 -2.54; C 1.02 -1.12 -3.24"}}}}, "run_times": ["the guest's starting places, by geometry alone, 3 runs: 13 s each on 4 vCPUs (AMD EPYC).", "relaxations with a learned potential, and not DFT, 24 runs (145 atoms): 7 to 38 s each on one shared H100.", "relaxations at each charge, in r²SCAN at the searches' cutoff, in our DFT code, 3 runs (145 atoms): 105 to 124 s each on one H200.", "single points in r²SCAN, then r²SCAN+rVV10, then PBEsol, with the search for lower states, in our DFT code, 15 runs (144 to 145 atoms): 53 to 318 s each on 8 vCPUs (AMD EPYC, Intel Xeon).", "single points in HSE06, then DD-PBE0, with the search for lower states, in our DFT code, 15 runs (144 to 145 atoms): 16 to 45 s each on one H200.", "relaxations of the film with the guest taken out, in r²SCAN at the searches' cutoff, in our DFT code, 3 runs (144 atoms): 355 to 475 s each on 4 vCPUs (Intel Xeon).", "single points in r²SCAN, with the search for lower states, in our DFT code (144 atoms): 176 s on 8 vCPUs (AMD EPYC).", "the free atom in r²SCAN, in our DFT code (1 atoms): 21 s on 8 vCPUs (AMD EPYC).", "the free atom in r²SCAN+rVV10, in our DFT code (1 atoms): 31 s on 8 vCPUs (AMD EPYC).", "the free atom in PBEsol, in our DFT code (1 atoms): 10 s on 8 vCPUs (AMD EPYC).", "the free atom in HSE06, in our DFT code (1 atoms): 35 s on 8 vCPUs (AMD EPYC).", "the free atom in DD-PBE0, in our DFT code (1 atoms): 81 s on 8 vCPUs (AMD EPYC).", "the guest's own crystal, relaxed in r²SCAN, in our DFT code (1 atoms): 8 s on 8 vCPUs (AMD EPYC).", "the guest's own crystal, relaxed in r²SCAN+rVV10, in our DFT code (1 atoms): 10 s on 8 vCPUs (AMD EPYC).", "the guest's own crystal, relaxed in PBEsol, in our DFT code (1 atoms): 7 s on 8 vCPUs (AMD EPYC)."]}